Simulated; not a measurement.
{"formula": "CoVBr6", "space_group": "C2/m", "property": "effective masses", "method": {"name": "r²SCAN+U+rVV10 without spin–orbit coupling or phonons, as the bare bands' conductivity masses, averaged over each edge's carriers at 300 K", "program": "The DFT code and BoltzTraP2 26.3.1"}, "notes": ["A carrier's mass is the harmonic mean over directions.", "The distance to the next band is the least at one k-point, among the states within 0.1 eV of the edge.", "The moments are held in their order, which a real crystal may have lost at 300 K. Another order, even of nearly the same energy, can halve or double a heavy mass.", "These masses can depend strongly on the U, and with the same U two codes differed by a quarter in one of our tests. Real carriers in such a crystal may hop as small polarons, which are left out.", "The remaining notes are on the crystal's structure and ground state.", "In our tests on five chlorides and bromides, the gap in r²SCAN with a U was up to 1.5 eV too narrow.", "r²SCAN+U+rVV10 can choose the wrong magnetic order, or give one to a crystal that really has none."], "caution": "Some of these results are doubtful; see the notes after them.", "values": {"electron_mass_mₑ": 3.8, "electron_masses_by_direction_mₑ": {"at 14° from c": 2.1, "at 14° from the normal to the bc plane": 3.9, "along b": 15}, "electron_density_of_states_mass_mₑ": 3.3, "effective_density_of_conduction_states_at_300_K_per_cm3": 1.5e+20, "distance_to_the_next_conduction_band_of_its_spin_eV": 0.02, "hole_mass_mₑ": 2.1, "hole_masses_by_direction_mₑ": {"at 17° from the normal to the bc plane": 1.9, "along b": 2.0, "at 17° from c": 2.7}, "hole_density_of_states_mass_mₑ": 3.1, "effective_density_of_valence_states_at_300_K_per_cm3": 1.4e+20, "distance_to_the_next_valence_band_of_its_spin_eV": 0.01}, "structure": {"cell": {"a": 6.409, "b": 11.165, "c": 6.174, "beta": 89.21}, "sites": [["Co", "2a", 0, 0, 0], ["V", "2c", 0, 0, 0.5], ["Br", "4i", 0.3137, 0, 0.2644], ["Br", "8j", 0.1533, 0.1558, 0.7402]], "relaxed_in": "r²SCAN+U+rVV10 (U = 2.3 eV on Co and 1 eV on V)", "starting_structure": "a calculated one from the Alexandria database"}, "ground_state": {"method": "r²SCAN+U+rVV10", "program": "dft", "energy_above_hull_meV_per_atom": 72, "magnetic_order": "antiferromagnetic", "kind_of_order_is_decided_in_this_method": false}, "notes_on_the_results": {"notes": ["The gap of these bands, 0.59 eV, is well under HSE06's, 1.47, but HSE06 can overstate the gaps of such compounds, so either may be the nearer.", "The real crystal may be a metal, without these band edges.", "The magnetic cell is twice as large as the crystal's primitive cell. That folds the bands, so the next band can be the same one, brought from another wavevector.", "The remaining notes are on the crystal's structure and ground state.", "The magnetic order is undecided, since a last start reached a state below the one that is given, and no other orders were tried there.", "Relaxed from the opposed order's symmetrised structure and larger moments, the crystal reaches a state with parallel spins that lies 2.1 meV per Co or V atom below the state that is given, with a gap of about 0.5 eV."], "on_the_method": {"known_error": "We have no test on magnets or on bands as narrow as its electrons', whose masses depend strongly on the functional and the U, and whose real carriers often hop as small polarons."}}, "run_times": {"this_property": ["r²SCAN+U+rVV10 single point with band energies, 7 runs (16 atoms, 90 k-points, spin-polarised): from 19 s (bands at 1 k-point) to 87 s (bands at 263 k-points) on 16 vCPUs, summing to 6.7 min.", "BoltzTraP2, band interpolation and Boltzmann transport (16 atoms, 16 bands, 617 irreducible k-points): 29 s on 4 vCPUs (Intel Xeon).", "Together these used 1.8 vCPU-hours."]}}